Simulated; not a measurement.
{"formula": "Sr2NiRhO6", "space_group": "P2_1/c", "property": "magnetic ground state among collinear orders", "method": {"name": "r²SCAN+U (U = 2.4 eV on Ni)", "program": "dft", "known_error": "On oxides and halides with a U in our tests, it told rightly whether a magnet has a net moment or is an antiferromagnet in 158 of 184, missed measured ordered moments by 0.3 μB on average, and gave an order to 10 of 11 that really have none. Its competing phases and elements may have used one too. Put on one zero, their energies agreed within 0.13 meV per atom in nine of ten, but about one magnetic run in fifty ended in another state."}, "notes": ["The moments are spins alone, and a site's is that within a sphere whose radius is about 0.4 of its atom's shortest bond. That holds only a third to three quarters of a 4d or 5d ion's spin.", "A label such as O1 counts that element's sites, in the structure's order."], "caution": "Some of these results are doubtful; see the notes after them.", "structure": {"cell": {"a": 5.553, "b": 5.524, "c": 9.6, "beta": 125.27}, "sites": [["Sr", "4e", 0.2522, 0.0183, 0.7498], ["Ni", "2a", 0, 0, 0], ["Rh", "2d", 0.5, 0, 0.5], ["O", "4e", 0.2106, 0.0028, 0.2565], ["O", "4e", 0.2566, 0.7187, 0.0247], ["O", "4e", 0.3067, 0.2298, 0.0238]], "relaxed_in": "r²SCAN+U (U = 2.4 eV on Ni)", "starting_structure": "a calculated one from the Alexandria database"}, "values": {"magnetic_order": "antiferromagnetic", "kind_of_order_is_decided_in_this_method": true, "net_moment_μB_per_formula_unit": 0.0, "site_moments_μB": {"Ni": [1.66, -1.66], "Rh": [1.23, -1.23], "O1": [0.21, -0.21], "O2": [0.19, -0.19], "O3": [0.18, -0.18]}, "list_of_orders": [{"order": "the ground state's order (spins opposed in 1/3 of the Ni–Rh pairs at 3.92 Å, 3/5 of the Ni–Ni pairs at 5.54 Å and none at 5.57 Å)", "energy_meV_per_magnetic_atom": -7.4}, {"order": "spins opposed in 1/6 of the Ni–Rh pairs at 3.92 Å, 2/5 of the Ni–Ni pairs at 5.54 Å and none at 5.57 Å", "energy_meV_per_magnetic_atom": -6.1}, {"order": "spins opposed in 1/3 of the Ni–Rh pairs at 3.92 Å, 2/5 of the Ni–Ni pairs at 5.54 Å and all at 5.57 Å", "energy_meV_per_magnetic_atom": -5.8}, {"order": "parallel spins", "energy_meV_per_magnetic_atom": 0}, {"order": "Ni opposed to Rh (spins opposed in all of the Ni–Rh pairs at 3.92 Å, none of the Ni–Ni pairs at 5.54 Å and none at 5.57 Å)", "energy_meV_per_magnetic_atom": 61}]}, "ground_state": {"method": "r²SCAN+U", "program": "dft", "energy_above_hull_meV_per_atom": 0}, "notes_on_the_results": {"notes": ["By their coarse meshes of k-points, the list's energies can be several meV off.", "Spins are opposed in 1/3 of the Ni–Rh pairs at 3.92 Å and in half of the Ni–Ni pairs at 5.54 Å. The spins form (010) layers 2.8 Å apart, two up and two down. The pairs that O bridges at over 140° are Ni–O–Rh at 3.92 Å (164 to 165°), 1/3 opposed.", "This is the lowest state found from 21 collinear starts. The list's distances and energies, per Ni or Rh atom, are from rougher runs with fewer k-points, on the structure relaxed from parallel spins. With the two compared states relaxed and with the full k-points, this state lies 12.7 meV per Ni or Rh atom below parallel spins. The list leaves out further states, from −2.9 up. In the list, the state at +61 is a metal.", "In its magnetic order, a distortion shifts atoms by up to 0.02 Å, which is averaged out in the structure that is given.", "The crystal has moments on Rh, which has no U, and in our tests on such compounds the gap in r²SCAN+U was typically a third of HSE06's.", "The ground state leaves out spin–orbit coupling, which is strong on Rh, and can change or remove the moments, and with them the order and any gap."]}}